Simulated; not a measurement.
{"formula": "NbNi4Zn", "space_group": "F-43m", "property": "Bader charges", "method": {"name": "r²SCAN, with Bader's analysis of the density", "program": "our DFT code", "known_error": "In our tests on over 100 crystals, our DFT code's and VASP's mean charges of an element differed by 0.01 e in the median, and by about 0.3 e at most, in perchlorates, where our DFT code's match a calculation with all the electrons."}, "notes": ["A Bader charge is not an oxidation state: in a salt it's usually smaller, and in an alloy it also counts how the atoms share the space.", "Our own script averages the atoms' charges, and gives any maximum of the density on a bond between two like atoms of a non-metal or metalloid to those atoms.", "Electrons between the atoms, as in an electride, count as an atom's unless the density has a maximum there."], "caution": "The crystal's structure or ground state is in some doubt; see the notes after the results.", "values": {"mean_charges_e": {"Nb": 1.28, "Ni": -0.37, "Zn": 0.22}, "mean_basin_volumes_Å3": {"Nb": 13.6, "Ni": 11.7, "Zn": 12.2}}, "structure": {"cell": {"a": 6.617}, "sites": [["Nb", "4a", 0, 0, 0], ["Ni", "16e", 0.6247, 0.6247, 0.6247], ["Zn", "4c", 0.25, 0.25, 0.25]], "relaxed_in": "r²SCAN", "starting_structure": "a calculated one from the Alexandria database"}, "ground_state": {"method": "r²SCAN", "program": "our DFT code", "energy_above_hull_meV_per_atom": 74, "magnetic_order": "ferromagnetic", "kind_of_order_is_decided_in_this_method": false}, "notes_on_the_results": {"notes": ["The remaining notes are on the crystal's structure and ground state.", "The magnetic order is undecided, since the lowest states are too close to rank with confidence. DFT often gives a metal weak moments that the real one lacks, so this one's may not be real."]}, "run_times": {"this_property": ["Our DFT code, r²SCAN single point with Bader charges (6 atoms, 11×11×11 k-mesh, spin-polarised): 2.2 min on 4 vCPUs (Intel Xeon)."]}}